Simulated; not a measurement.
{"material": "amorphous Al₅₀Ta₅₀ oxide", "nominal_atomic_percent": {"Al": 16.67, "O": 66.67, "Ta": 16.67}, "how_its_cells_were_made": "The learned potential PET-MAD-S 1.6 cooled 6 melts of about 102 atoms (starting temperature 3900 to 4300 K) at 85 to 96 K/ps, with its pressure corrected to DFT's, to 45% of their starting temperature, and then to 300 K in a few ps. VASP, in r²SCAN+rVV10 without spin, then relaxed each glass's atoms and volume at 0 K. Springs kept the hot anions from pairing. So fast a quench leaves more disorder than a real glass has, and the composition may really crystallise or unmix.", "cells": 6, "density": {"method": "The volume that VASP's r²SCAN+rVV10 gave after the learned potential's quench.", "known_error": "It was 4% from the measured density (root mean square) in 45 oxide glasses and dense films.", "g_per_cm3": 5.92}, "thermal_conductivity": {"method": "Calculated by the harmonic theory of Allen and Feldman, in r²SCAN+rVV10 without spin, by our plane-wave PAW DFT code. That relaxed each cell's atoms again at its volume, to 0.003 eV/Å, and found its force constants by perturbation theory, at 500 eV and Γ. They were interpolated to 4×4×4 wavevectors, with the long-ranged forces of the Born charges. A mode's diffusivity sums its couplings to the others by the heat flux, and we gave that sum's delta function a Gaussian's standard deviation of 1.2 to 1.3 meV, which is four spacings of the lower half of the modes. The modes have Bose–Einstein statistics, and the structure is frozen at every temperature. Anharmonicity, the long free paths of sound waves, any electrons' heat and a film's interfaces are left out.", "known_error": "It usually reads low, and it failed its check on films. For about 55 bulk oxide glasses at room temperature, it gave a median 0.8 of the measured value, and 0.65 to 1.1 for eight in ten. About a quarter of those were measured as diffusivities, which we multiplied by our own heat capacities. For 19 oxide and nitride films the median was 0.8 too, but that range was 0.5 to 1.6, and it predicted the changes between one laboratory's films no better than assuming none. In–Zn and In–Ga–Zn oxides read 0.45 to 0.75, and no oxide of Hf or Zr could be checked. Other temperatures are nearly unchecked, and the cold values can be much lower still, as Si₃N₄'s was at 100 K.", "numerical_tests": "In tests on three to fourteen oxide cells each, other k-points, a higher cutoff or HSE06 moved the value at 300 K by under 2%. Twice the atoms moved Al₂O₃'s by 2%, and SiO₂'s by −1 ± 8%. VASP's force constants, with our own sum, agreed within 3% in two cells.", "at_300_k_w_per_m_k": 0.757, "its_standard_error_over_the_cells": 0.02, "by_cell_at_300_k_w_per_m_k": {"1": 0.782, "2": 0.806, "3": 0.669, "4": 0.768, "5": 0.79, "6": 0.728}, "thermal_diffusivity_at_300_k_mm2_per_s": 0.334, "by_temperature_w_per_m_k": {"100 K": 0.346, "150 K": 0.495, "200 K": 0.608, "250 K": 0.693, "300 K": 0.757, "400 K": 0.842, "500 K": 0.893, "600 K": 0.924}}, "minimum_thermal_conductivity": {"method": "Cahill and Pohl's formula, for comparison, with the speeds of sound from Voigt's averages of VASP's r²SCAN+rVV10 elastic constants. For those a learned potential proposed how the ions follow a strain.", "known_error": "For about 75 oxides and nitrides, the value at 300 K was a median 1.0 times the measured one, and 0.7 to 1.6 for eight in ten. Such cells' Young's moduli average about a fifth under the measured ones, so the speeds are probably a tenth low.", "longitudinal_and_transverse_speeds_km_per_s": [4.89, 2.68], "at_300_k_w_per_m_k": 0.94, "at_high_temperature_w_per_m_k": 1.0}, "thermodynamics": {"method": "Our harmonic sums over the same r²SCAN+rVV10 modes of our DFT code, at constant volume.", "known_error": "They weren't checked against measurements. They leave out anharmonicity, expansion, the glass transition and the configurational entropy.", "heat_capacity_j_per_g_k": {"100 K": 0.144, "150 K": 0.224, "200 K": 0.29, "250 K": 0.342, "300 K": 0.383, "400 K": 0.438, "500 K": 0.471, "600 K": 0.492}, "vibrational_entropy_at_300_k_j_per_k_and_mole_of_atoms": 17.3, "zero_point_energy_mev_per_atom": 80.4}, "vibrations": {"method": "Our sums over the same harmonic r²SCAN+rVV10 modes and Allen–Feldman diffusivities of our DFT code, with the cells pooled. A participation ratio is 1 where all atoms share a mode's energy equally.", "known_error": "They weren't checked against measurements. In four cells of various glasses, VASP's wavenumbers agreed within about 5 cm⁻¹ (root mean square). So small a cell describes the lowest band poorly, and overstates a localised mode's participation ratio.", "columns": ["per cent of the modes", "their mean diffusivity in mm²/s", "per cent of the conductivity at 300 K", "their mean participation ratio at Γ", "per cent of the infrared intensity at Γ, by the Born charges of every cell"], "by_wavenumber_per_cm": {"0 to 100": [7.9, 0.541, 18.2, 0.19, 0.4], "100 to 200": [14.0, 0.358, 20.6, 0.32, 2.6], "200 to 300": [15.2, 0.372, 21.7, 0.42, 8.4], "300 to 400": [13.9, 0.314, 15.1, 0.39, 10.0], "400 to 500": [12.0, 0.257, 9.2, 0.33, 13.0], "500 to 600": [10.4, 0.216, 5.6, 0.26, 14.6], "600 to 700": [8.0, 0.216, 3.5, 0.22, 19.5], "700 to 800": [6.8, 0.268, 2.9, 0.21, 17.1], "800 to 900": [6.0, 0.278, 2.1, 0.2, 8.7], "900 to 1000": [4.7, 0.226, 1.1, 0.14, 4.3], "1000 to 1100": [1.0, 0.067, 0.0, 0.04, 1.2], "1100 to 1200": [0.1, 0.015, 0.0, 0.02, 0.1]}}, "dielectric_response": {"method": "Perturbation theory in r²SCAN+rVV10 by our DFT code, on a shifted 2×2×2 mesh, with the ions' part from the harmonic modes at Γ. One soft mode can dominate that part in a cell, so these are medians over every cell.", "known_error": "These weren't themselves checked against measurements. In 356 oxide cells both constants were a median 2% above those of a method in VASP, whose static constant erred by about 25% against measured oxides. That one was 1.6 to 1.8 times too high for five of nine films with much La or Zr, and only 0.4 to 0.6 of the four highest measured constants, those of Nb₂O₅, SrTa₂O₆, LaLuO₃ and a bismuth borate.", "electronic_dielectric_constant": 3.58, "static_dielectric_constant": 12.6, "mean_born_charges_e": {"Al": 3.11, "O": -2.14, "Ta": 5.45}}, "run_times": ["r²SCAN+rVV10 relaxation, perturbation theory with a field and Allen–Feldman sums in our DFT code, 6 runs (102 atoms): 477 to 512 s each on 16 vCPUs (AMD EPYC)."]}